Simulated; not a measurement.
{"formula": "ZnSnN2", "space_group": "I-42d", "property": "point defect", "of": {"defect": "Li on Zn's site"}, "method": {"name": "DD-RSH-CAM supercell at one k-point, with the atoms held where r²SCAN left them after a search in PBEsol, and corrected for its size", "program": "VASP 6.6.1, with our DFT code for the band gap and the permittivities, and pydefect 0.10.1 for the correction", "known_error": "Four deep acceptors' levels were 0.4 to 1.2 eV deeper than measured."}, "notes": ["Those differ slightly, which adds to the error of any difference between the runs, and can by itself fail a check.", "Only the nearest neighbours are listed, so longer bonds may be left out.", "A shallow level's depth isn't the hybrid's own, since the model takes its mass and permittivity from the study in r²SCAN."], "caution": "Some of these results are doubtful; see the notes after them.", "values": {"host_band_gap_eV": 1.25, "stable_charges": [0, -1], "transition_levels": [{"charges": "0/-1", "above_valence_band_eV": 0.05, "below_conduction_band_eV": 1.2, "kind": "shallow acceptor"}]}, "structure": {"cell": {"a": 4.745, "c": 9.575}, "sites": [["Zn", "4a", 0, 0, 0], ["Sn", "4b", 0, 0, 0.5], ["N", "8d", 0.2468, 0.25, 0.125]], "relaxed_in": "r²SCAN", "starting_structure": "a calculated one from the Open Quantum Materials Database"}, "ground_state": {"method": "r²SCAN", "program": "our DFT code", "energy_above_hull_meV_per_atom": 8, "magnetic_order": "none"}, "notes_on_the_results": {"notes": ["Charges from +1 to −1 were calculated, in a supercell of 64 atoms whose images lie 9.5 Å apart. There, at one mean-value k-point, away from Γ, VASP relaxed ten defect structures with PBEsol, and then, with r²SCAN, the best at each charge that the defect held. A relaxation stops, often at its first step in the second functional, once it is predicted to gain under 4 meV more in the first or 8 meV in the second, and that gain is counted. One that runs out of steps may have up to 50 meV left. The size correction (after Kumagai and Oba) uses a static permittivity of 12.5 to 12.8 by axis, from our DFT code's perturbation theory with r²SCAN. That functional gives this crystal a direct gap of only 0.39 eV, so the permittivity is a rough one, from a coarse k-mesh that avoids the points of high symmetry.", "VASP then ran DD-RSH-CAM on two of the defect's structures and on the perfect cell, with the atoms held. Those are the states that were stable in r²SCAN or might become so, and the hybrid hasn't tested any other charge. The valence-band top is the perfect cell's highest level, moved by r²SCAN's step from its k-point to the true top, and the gap of 1.3 eV is DD-RSH-CAM's by our DFT code. These values leave out spin–orbit coupling, which hardly changes the ground state's gap. DD-RSH-CAM's share of exact exchange falls from 100% at short range to 12% at long range, which is the inverse of the crystal's electronic permittivity, and is half way between at 0.4 Å.", "As the Fermi level rises through the gap, the defect's charge goes from 0 to −1. (0/−1) is shallow: no deeper state of its hole was found, and a hydrogen-like model with a calculated band mass of 0.63 free-electron masses binds it by roughly 0.054 eV. No positive state was found to be stable in the gap.", "Counting from the valence-band top, the study from r²SCAN's energies, in HSE06's gap of 1.2 eV, has (0/−1) shallow, about 0.054 eV from the valence-band top by a hydrogen-like model.", "At a charge of −1, it has 4 N at 2.06 to 2.09 Å, where Zn had 4 N at 2.05 Å.", "In DD-RSH-CAM some of the charge is in a band at a charge of 0, so that state is left out.", "These further numbers aren't settled. A state at a charge of 0 isn't counted, since some of the charge is in a band. If it is counted, then by DD-RSH-CAM's own states, at 0 and −1, (0/−1) lies 0.28 eV above the valence-band top. The energy of so spread a hole depends on the cell. At its one k-point, the perfect crystal's highest filled level lies 0.13 eV below the valence-band top, and the hole gains up to 0.23 eV by exchange with itself.", "The remaining notes are on the crystal's structure and ground state.", "The crystal lies 8 meV per atom above another structure of this formula, one from the Materials Project in space group Pna2_1.", "In r²SCAN, a gap as narrow as this crystal's is often half the real one, or less."]}, "run_times": {"this_property": ["Our DFT code, r²SCAN DFPT permittivity and Born charges with their ground state (8 atoms, 400 k-points, further k-points of its own for the field's response): 20 s on 16 vCPUs (AMD EPYC).", "Our DFT code, RPA@r²SCAN dielectric matrix at one q-point with its ground state (8 atoms, 9 k-points, 968 empty bands, 150 eV screening cutoff): 12 s on 16 vCPUs (AMD EPYC).", "Our DFT code, DD-RSH-CAM single point (8 atoms, 147 k-points): 11 min on 16 vCPUs (AMD EPYC).", "Our DFT code, r²SCAN single point (8 atoms, 75 k-points): 5 s on 4 vCPUs (AMD EPYC).", "Our DFT code, HSE06 single point (8 atoms, 147 k-points): 7.5 min on 16 vCPUs (AMD EPYC).", "Our DFT code, r²SCAN single point with band energies (8 atoms, 6×6×6 k-mesh, bands at 4 k-points): 9 s on 4 vCPUs (AMD EPYC).", "Our DFT code, r²SCAN DFPT permittivity and Born charges with their ground state (8 atoms, 75 k-points): 3.1 min on 4 vCPUs (AMD EPYC).", "Our DFT code, r²SCAN DFPT Γ-point phonons with their ground state (8 atoms, 75 k-points): 10 min on 4 vCPUs (AMD EPYC).", "pydefect, finite-size charge corrections, 11 runs: 2 to 3 s each on 4 vCPUs, summing to 26 s.", "Its runs, timed or not, include those on the perfect crystal, and the semilocal search for the defect's structures."]}}